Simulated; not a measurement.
{"what": "Modifying a surface, as before an etch: NH₂ replaced by Cl, on β-Si₃N₄(0001) with 6.0 NH₂ and 6.0 NH per nm²", "coverage": "1 exchange in the cell, which is 0.7 per nm², or 1/3 for each (1×1) cell of the unreconstructed face", "series": "The coverage changes, through 1, 3, 6 and 9 in the cell.", "method": "Plane-wave PAW DFT in our DFT code, with a smooth cutoff centred on 570 eV, a Γ-centred 2×2 mesh, a dipole correction, and Gaussian smearing of 0.02 eV, extrapolated to zero. Slabs and gases were relaxed in r²SCAN+rVV10. RPBE, rev-vdW-DF2 and HSE06 are single points on the r²SCAN+rVV10 structures and lattice, and of those only rev-vdW-DF2 has dispersion. The cell keeps the untreated lattice, so a modified layer can be strained. Energies have no zero-point, thermal or spin–orbit terms, and none is a barrier. Each slab's energy had a search for lower electronic states, spin-polarised ones included (a lighter one in HSE06). Each gas is the lowest of a few shapes, in each functional's own lowest spin, which needn't be the measured ground state.", "starting_surface": "H₄₅N₆₉Si₄₅, over 149.9 Å². The slab was cut from the bulk crystal, with five atomic planes. Its lowest layers are held at the bulk's places, and their cut bonds are capped with H. Its top was annealed with the learned potential PET-MAD-S 1.6, and r²SCAN+rVV10 then chose among several forms. The crystal's own narrow channels run straight through the slab, to its held back.", "search": "Basin hopping with short anneals, on the learned potentials PET-MAD-XS and PET-MAD-S (1.6), which have no spin, tried 4,247 structures, with the added atoms on the surface, in its bonds and beneath it. The lowest structures with other added elements were also tried here, first on a learned potential. The surface's own atoms could move, but none was added or lost beyond the exchange, which fixes only the net composition. A structure didn't count if a molecule had come off (but for a hydride that hydrogen bonds hold), if two like added atoms had bonded, if one lay among the held atoms, or if it stood over 6 Å above the starting top. DFT calculated 5 of them and relaxed 4, with PET-MAD-S choosing the optimiser's steps. The lowest in this cell needn't be the real surface's form, nor one that it can reach.", "known_errors": "This surface's values haven't been checked against measurements. On elemental metals, r²SCAN+rVV10 overbound 14 measured adatoms by a mean 12% of their bonds (0.41 eV), and RPBE erred by 5%. Against nine measured enthalpies of reactions among main-group gases, the bare electronic energies were off by a mean 2% (0.16 eV) in r²SCAN+rVV10, 8% in RPBE, 5% in rev-vdW-DF2 and 2% in HSE06. Against four of tungsten's fluorides, which also lack spin–orbit coupling, r²SCAN+rVV10 overbound by a mean 7% (0.9 eV). Removal energies haven't been checked against measurements, and aren't etch rates. They can jump by several eV between coverages, with how well the hole heals. Of about 1,600 whose remaining atoms another calculation also reached, a fifth were over 10% lower with the rest in its lowest known form. RPBE's removal energies can be far below the others'. In one test each on Si, TiN and HfO₂, relaxing the slabs in RPBE at its own volume raised them by 1, 5 and 19% (up to 0.65 eV), which closed under a fifth of that difference. A second search, twice as hard and from another seed, ended over 0.05 eV a cell above or below the first in 3 of 78 plain overlayers, and in 33 of 76 rebuilt layers. Those 33 differed by a median 3% of the mean reaction energy (0.04 eV), and four by over 10%. On the same structures and one k-point, VASP differed from our DFT code by a mean 0.7% in both 173 reaction energies (0.01 eV) and 100 removal energies (0.03 eV).", "lowest_structure_in_r²SCAN+rVV10": "The added atoms lie on the surface, and break none of its back bonds.", "reaction_energies_eV (negative is downhill)": [{"reaction": "NH₂(surface) + HCl(g) → Cl(surface) + NH₃(g)", "mean_from_the_starting_surface": {"r²SCAN+rVV10": -0.45, "RPBE": -0.49, "rev-vdW-DF2": -0.43, "HSE06": -0.43}, "methods_on_its_sign": "they agree"}, {"reaction": "NH₂(surface) + 1/2 Cl₂(g) → Cl(surface) + 1/2 N₂(g) + H₂(g)", "mean_from_the_starting_surface": {"r²SCAN+rVV10": -0.42, "RPBE": -0.59, "rev-vdW-DF2": -0.45, "HSE06": -0.3}, "methods_on_its_sign": "they agree"}], "the_modified_layer": {"about": "All in r²SCAN+rVV10, as means over each group. For the surface's own atoms, two numbers are the values before and after the modification. Bonds are judged by distance. A back bond joins two of the starting surface's atoms, other than H and terminal groups, and counts as broken once it's 25% longer or another atom has gone into it. ICOHP (more negative for a stronger covalent bond, and not a bond energy) and the bond order ICOBI come from our DFT code's own, still provisional projection, and compare only between bonds of the same elements. Bader's charges are left out where their basins are in doubt. Löwdin's depend on the projection, and show only trends.", "added_atoms": [{"atoms": "1 Cl, bonded to 1 Si", "height_over_those_Å": 1.83, "Bader_charge_e": -0.81, "Löwdin_charge_e": -0.31, "Cl–Si": {"length_Å": 2.107, "ICOHP_eV": -6.88, "ICOBI": 0.78}}], "lowest_and_highest_added_atom_over_the_starting_top_Å": [-0.47, -0.47], "mean_distance_to_the_nearest_like_added_atom_Å": {"Cl": 13.16}, "the_surface's_atoms": [{"atoms": "1 Si, bonded to 1 Cl of the added atoms", "rise_Å": -0.04, "Bader_charge_e": [3.22, 3.17], "change_of_Löwdin_charge_e": -0.08, "back_bonds_an_atom": {"before": 3.0, "kept": 3.0}, "kept_back_bonds": {"to": "N", "length_Å": [1.723, 1.708], "ICOHP_eV": [-8.21, -8.32], "ICOBI": [0.793, 0.827]}}], "broken_back_bonds_in_the_cell": 0}, "levels_eV": {"about": "The edges are the highest filled and lowest empty levels on the mesh, from the vacuum over the top face. The whole slab's are often states of its untreated back, so the upper half's take only levels with a third or more of their weight above about the starting slab's middle, and can jump by 1 eV or more as a level crosses that share. They are a thin slab's, which may be surface states, and aren't the bulk's ionisation energy or electron affinity.", "edges": {"r²SCAN+rVV10": {"before": {"whole_slab": [-4.25, -0.52], "upper_half": [-4.41, -0.52]}, "after": {"whole_slab": [-4.52, -0.58], "upper_half": [-4.66, -0.58]}}, "HSE06": {"before": {"whole_slab": [-4.84, -0.63], "upper_half": [-5.01, -0.63]}, "after": {"whole_slab": [-5.12, -0.68], "upper_half": [-5.26, -0.68]}}}, "rise_of_the_vacuum_level_over_the_held_atoms'_potential": {"r²SCAN+rVV10": 0.28, "RPBE": 0.27, "rev-vdW-DF2": 0.27, "HSE06": 0.29}}, "other_structures": {"others_that_r²SCAN+rVV10_relaxed_to_within_0.01_to_0.2_eV_a_cell": 1, "some_with_other_sites_or_bonds (which needn't be the next lowest)": [{"r²SCAN+rVV10_energy_above_this_one_eV_a_cell": 1.11, "added_atoms": "1 Cl bonded to 1 Si. Broken bonds of the surface's own: 1. New ones: 1."}]}, "structure": {"about": "Relaxed in r²SCAN+rVV10, in Cartesian Å, and without its 81 deepest atoms.", "cell": [[13.158, 0.0, 0.0], [-6.579, 11.395, 0.0], [0.0, 0.0, 29.0]], "added": ["Cl 8.59 5.12 10.81"], "others": ["H 10.45 0.84 11.28", "H 2.06 1.92 11.28", "H -2.71 8.39 11.28", "H 2.05 9.51 11.28", "H 3.88 4.62 11.28", "H 7.24 1.08 11.27", "H 0.65 4.82 11.27", "H 7.20 8.57 11.27", "H -0.43 5.91 10.63", "H 6.06 9.61 10.61", "H 5.32 5.09 10.60", "H 11.90 1.30 10.59", "H -1.29 8.93 10.59", "H 1.78 0.43 10.58", "H 6.10 2.07 10.58", "H 1.79 8.02 10.57", "N -2.26 8.71 10.44", "N 0.15 5.11 10.44", "N 10.92 1.12 10.44", "N 2.10 1.38 10.43", "N 4.34 4.92 10.43", "N 6.72 1.29 10.43", "N 2.10 8.97 10.43", "N 6.73 8.87 10.43", "H -2.26 5.64 9.69", "H 9.40 2.79 9.69", "H -0.52 3.06 9.64", "H 6.07 6.88 9.63", "H 4.18 1.82 9.63", "H -3.67 10.29 9.63", "H 4.16 9.42 9.63", "H -0.50 10.69 9.62", "H 2.93 6.49 9.62", "N 2.19 3.80 9.19", "N 2.19 11.39 9.18", "N -4.39 7.61 9.15", "Si 10.47 0.23 9.02", "Si 3.90 4.02 9.02", "Si 1.54 9.80 9.02", "Si 1.54 2.21 9.02", "Si 7.72 1.36 9.02", "Si 1.15 5.16 9.02", "Si -2.68 7.83 9.02", "Si 7.71 8.97 9.02", "Si 8.10 6.05 8.98", "N 6.42 6.22 8.94", "N -0.16 10.01 8.94", "N -4.41 10.33 8.94", "N -0.16 2.42 8.94", "N 4.56 10.06 8.94", "N 2.17 6.52 8.94", "N 4.57 2.45 8.94", "N -2.01 6.26 8.93", "N 8.74 2.71 8.92", "N 4.39 7.60 7.65", "N -2.19 3.80 7.65", "N -2.19 11.39 7.65", "N 8.54 5.18 7.56", "Si -1.16 2.41 7.56", "Si 9.25 3.59 7.56", "N 4.41 4.80 7.56", "Si 5.07 9.19 7.56", "Si -1.16 10.01 7.56", "Si -3.91 11.20 7.56", "Si 2.67 7.40 7.56", "N 1.95 1.38 7.56", "N 1.95 8.97 7.56", "N 0.22 5.21 7.56", "N 10.99 1.00 7.56", "Si 5.08 1.59 7.56", "Si 5.41 6.20 7.55", "N -2.17 8.60 7.55", "Si -1.50 5.38 7.55", "N 6.79 9.02 7.55", "N 6.79 1.41 7.55"]}, "run_times": ["r²SCAN+rVV10 relaxation of the starting surface in our DFT code, with other functionals' single points (159 atoms): 418 s on 16 vCPUs (AMD EPYC).", "r²SCAN+rVV10 relaxations of a gas in our DFT code, with other functionals' single points, 5 runs (2 to 4 atoms): 29 to 291 s each on 8 vCPUs (AMD EPYC).", "relaxations with the treatment undone, on the learned potential PET-MAD-S (1.6): 372 s on 16 vCPUs (AMD EPYC).", "HSE06 single points in our DFT code, from r²SCAN+rVV10's states (159 atoms): 39 s on one H100.", "basin hopping on the learned potentials PET-MAD-XS and PET-MAD-S (1.6), 2 runs (157 atoms): 1,842 to 1,889 s each on 16 vCPUs (AMD EPYC, Intel Xeon).", "r²SCAN+rVV10 relaxations of a coverage's candidates in our DFT code, with other functionals' single points (157 atoms): 951 s on 16 vCPUs (AMD EPYC).", "relaxations with a learned potential, and not DFT (157 atoms): 1 s on one shared H100.", "a look for atoms to remove, on the learned potential PET-MAD-S (1.6): 1 s on 16 vCPUs (AMD EPYC).", "HSE06 single points in our DFT code, from r²SCAN+rVV10's states (157 atoms): 40 s on one H200."]}